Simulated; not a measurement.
{"formula": "YRhO3", "space_group": "Cmcm", "property": "elastic stiffness", "method": {"name": "r²SCAN, from the stresses under strains of about 1% with the atoms relaxed, at 0 K", "program": "dft", "known_error": "In our tests of r²SCAN on semiconductors and insulators without moments, the bulk modulus was typically 6% from the measured one (167 crystals), and the shear modulus 4%, mostly too high (57)."}, "notes": ["The constants are the independent ones, in Voigt's notation, with x along a and y in the plane of a and b.", "The first three moduli are a polycrystal's, as Hill's means of Reuss's and Voigt's bounds, and they give the sound speeds and the Debye temperature. The hydrostatic bulk modulus is a single crystal's, in the limit of zero pressure. The minimum conductivity is Cahill's estimate of what vibrations alone would carry in the same solid fully disordered, at high temperature, and isn't the crystal's.", "An elastically stable crystal can still have unstable vibrations.", "The remaining notes are on the crystal's structure and ground state.", "In our tests on compounds of Rh, Ir, Pd, Pt or Au with oxygen or a halogen, the gap in r²SCAN was typically 30 to 50% narrower than HSE06's, which may itself be too wide."], "caution": "The crystal's structure or ground state is in some doubt; see the notes after the results.", "structure": {"cell": {"a": 3.191, "b": 9.586, "c": 7.288}, "sites": [["Y", "4c", 0, 0.247, 0.25], ["Rh", "4a", 0, 0, 0], ["O", "4c", 0, 0.909, 0.25], ["O", "8f", 0, 0.3648, 0.5507]], "relaxed_in": "r²SCAN", "starting_structure": "a calculated one from the Alexandria database"}, "values": {"bulk_modulus_GPa": 216, "shear_modulus_GPa": 98.2, "young_modulus_GPa": 256, "poisson_ratio": 0.3, "elastically_stable": true, "elastic_constants_GPa": {"C11": 431, "C12": 133, "C13": 111, "C22": 297, "C23": 173, "C33": 390, "C44": 93.2, "C55": 61.6, "C66": 130}, "density_g_per_cm3": 7.14, "hydrostatic_bulk_modulus_GPa": 214, "bulk_modulus_bounds_GPa": [214, 217], "shear_modulus_bounds_GPa": [92.8, 104], "universal_anisotropy_index": 0.59, "bulk_over_shear_modulus": 2.19, "young_moduli_along_x_y_z_GPa": [368, 203, 286], "linear_compressibilities_along_x_y_z_per_TPa": [1.37, 2.0, 1.29], "longitudinal_sound_speed_km_per_s": 6.96, "transverse_sound_speed_km_per_s": 3.71, "mean_sound_speed_km_per_s": 4.14, "debye_temperature_K": 552, "minimum_lattice_thermal_conductivity_W_per_m_K": 1.6}, "ground_state": {"method": "r²SCAN", "program": "dft", "energy_above_hull_meV_per_atom": 30, "magnetic_order": "none"}, "notes_on_the_results": {"notes": ["The remaining notes are on the crystal's structure and ground state.", "The crystal lies 30 meV per atom above another structure of this formula, one from the Materials Project in space group Pnma."]}, "run_times": {"this_property": ["r²SCAN relaxation in a fixed cell for the elastic constants, 6 runs (10 atoms, 162 k-points): from 7 s (3 steps) to 10 s (4 steps) on 16 vCPUs (AMD EPYC), summing to 50 s.", "r²SCAN relaxation in a fixed cell for the elastic constants (10 atoms, 162 k-points, 2 steps): 11 s on 4 vCPUs (Intel Xeon).", "Together these used 14 vCPU-minutes."]}}